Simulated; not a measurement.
{"subject": "Segregation of Ge to the coincidence interface of Cu(111) with Ti-terminated TiN(111)", "series": ["Guests at the coincidence interface of Cu(111) with Ti-terminated TiN(111), in which the guest changes", "Ge at the interfaces of Cu (fcc), in which the other material or the faces that meet changes"], "method": "Plane-wave PAW r²SCAN, at a cutoff of 510 eV, with no spin–orbit coupling, zero-point energy or entropy. The periodic cell has 147 sites and one guest for every 0.66 nm² of the interface, 8.8 Å from its images. Its size is fixed, and its second interface, whose atoms are held, is 14.7 Å away across the Cu. The learned potential PET-MAD proposed forms at the interface from 19 starts. r²SCAN relaxed 6 of those forms, mostly the likeliest to be lowest. The perfect crystal, in a cell of 108 sites, was searched likewise. The starts had the guest both on sites and in holes, and an atom that it replaces goes to the perfect crystal. A guest beside a vacancy wasn't tried, and a large one may lie lower there. Nor was it tried on the sites of the TiN or inside that, where it may lie lower. Relaxations ran to 0.015 eV/Å, looser than the program's default, on 6 k-points with a Gaussian smearing of 0.25 eV. Each energy is a single point on 35 k-points, at a smearing of 0.15 eV, with a search for lower electronic states, extrapolated to no smearing. In those the program solves a few k-points and interpolates to the rest, which isn't its default, and the search's trials take a coarser mesh. The other cells' meshes are about as dense. The other methods are such single points on r²SCAN's lowest structures, scaled to their own volume of Cu: PBEsol (480 eV, lengths × 0.9964) and RPBE (480 eV, lengths × 1.0269). Neighbours are an element's atoms up to 1.25 times as far as its nearest. A Bader charge is left out where the program warned that the basins are ill-defined. A segregation energy is a form's energy less that of the guest's lowest form in the perfect crystal, so a negative one means that the interface binds it. Whether the guest would dissolve or precipitate isn't tested.", "known_errors": "In our tests on 6 cases at interfaces, twice the area moved the lowest segregation energy by 0.04 eV on average (8% of the mean size, and at most 0.11 eV), and the change in the work of separation by 0.07 eV on average (8% of the mean size, and at most 0.18 eV). Harder searches on other potentials found a form over 0.05 eV lower, in the bulk or at the interface, in none of 20 random cases, and on the faces in 4 of 20. None of those tests had a compound wire or SiO2. ", "lab_check": "Too few measurements could be compared to pass or fail our segregation energies at interfaces. Against the only one, a loosely measured enthalpy at Al's interface with Al₂O₃, r²SCAN bound the guest too weakly, by 57% of the measured size.", "clean_interface": {"method": "r²SCAN", "surface_cells_of_wire_and_partner": [4, 3], "angle_between_their_shortest_lattice_vectors_deg": 30.0, "wire_strain_percent": 0, "partner_principal_strains_percent": [-2.4, -2.4], "wire_thickness_A": 14.7, "partner_thickness_A": 9.6, "wire_atoms_in_a_full_layer": 12, "wire_atoms_added_at_the_interface": 0, "wires_outer_layers": [{"atoms": 12, "spacing_from_the_partners_first_layer_A": 2.27}], "pairs_across_the_interface": {"Cu-N": {"shortest_A": 3.52}, "Cu-Ti": {"shortest_A": 2.5, "within_3.5_A": {"pairs_per_nm2": 54.2, "mean_A": 2.87}}}, "work_of_separation_J_m2": 3.65, "work_of_parting_one_layer_within_the_wire_J_m2": 3.0, "found_by": "learned potentials' searches over translations and the number of the wire's atoms, with the lowest forms relaxed in r²SCAN. The orientation and termination were chosen, and the interface was kept sharp."}, "in_the_perfect_crystal": [{"form": "in place of Cu", "r²SCAN": {"site_without_the_guest": {"neighbours": "12 Cu at a mean 2.53 Å", "Voronoi_volume_A3": 11.4}, "guest_to_neighbours_A": {"Cu": [2.55, 2.55, 2.55, 2.55, 2.55, 2.55, 2.55, 2.55, 2.55, 2.55, 2.55, 2.55]}, "guest_Voronoi_volume_A3": 11.8, "largest_move_of_the_host_A": 0.03, "guest_Bader_charge_e": -0.04, "guest_Hirshfeld_moment_muB": 0.0}, "PBEsol": {"guest_Hirshfeld_moment_muB": 0.0}, "RPBE": {"guest_Hirshfeld_moment_muB": 0.0}}], "at_the_interface": [{"form": "in place of Cu, 1.1 Å from the plane", "such_places_per_nm2": 4.52, "r²SCAN": {"site_without_the_guest": {"neighbours": "9 Cu at a mean 2.55 Å and 3 Ti at a mean 2.75 Å", "Voronoi_volume_A3": 12.3}, "guest_to_neighbours_A": {"Cu": [2.41, 2.41, 2.41, 2.63, 2.63, 2.63, 2.69, 2.69, 2.69], "Ti": [2.74, 2.74, 2.74]}, "guest_Voronoi_volume_A3": 12.5, "largest_move_of_the_host_A": 0.04, "guest_Bader_charge_e": -0.55, "guest_Hirshfeld_moment_muB": 0.0, "segregation_energy_eV": -0.57}, "PBEsol": {"guest_Hirshfeld_moment_muB": 0.0}, "RPBE": {"guest_Hirshfeld_moment_muB": 0.0}}, {"form": "in place of Cu, 1.2 Å from the plane (the roomiest site)", "such_places_per_nm2": 13.55, "r²SCAN": {"site_without_the_guest": {"neighbours": "9 Cu at a mean 2.54 Å and 2 Ti at a mean 2.81 Å", "Voronoi_volume_A3": 12.5}, "guest_to_neighbours_A": {"Cu": [2.38, 2.5, 2.52, 2.52, 2.61, 2.63, 2.63, 2.68, 2.71], "Ti": [2.57, 2.94, 2.95]}, "guest_Voronoi_volume_A3": 12.8, "largest_move_of_the_host_A": 0.29, "guest_Hirshfeld_moment_muB": 0.0, "segregation_energy_eV": -0.39}}, {"form": "in place of Cu, 3.2 Å from the plane", "such_places_per_nm2": 13.55, "r²SCAN": {"site_without_the_guest": {"neighbours": "12 Cu at a mean 2.54 Å", "Voronoi_volume_A3": 11.5}, "guest_to_neighbours_A": {"Cu": [2.51, 2.51, 2.53, 2.54, 2.54, 2.56, 2.57, 2.57, 2.58, 2.59, 2.61, 2.62]}, "guest_Voronoi_volume_A3": 11.8, "largest_move_of_the_host_A": 0.06, "guest_Bader_charge_e": -0.06, "guest_Hirshfeld_moment_muB": 0.0, "segregation_energy_eV": -0.08}}, {"form": "in place of Cu, 3.2 Å from the plane (the tightest site)", "such_places_per_nm2": 4.52, "r²SCAN": {"site_without_the_guest": {"neighbours": "12 Cu at a mean 2.53 Å", "Voronoi_volume_A3": 11.4}, "guest_to_neighbours_A": {"Cu": [2.51, 2.51, 2.51, 2.56, 2.56, 2.56, 2.56, 2.56, 2.57, 2.58, 2.58, 2.58]}, "guest_Voronoi_volume_A3": 11.8, "largest_move_of_the_host_A": 0.04, "guest_Bader_charge_e": -0.05, "guest_Hirshfeld_moment_muB": 0.0, "segregation_energy_eV": -0.04}}, {"form": "interstitial, 0.9 Å from the plane", "such_places_per_nm2": 4.52, "r²SCAN": {"nearest_site_of_the_clean_cell_A": 1.48, "guest_to_neighbours_A": {"Cu": [2.35, 2.35, 2.35, 2.38, 2.57, 2.57, 2.59], "Ti": [2.66, 2.66, 2.67]}, "guest_Voronoi_volume_A3": 12.0, "largest_move_of_the_host_A": 0.92, "guest_Bader_charge_e": -0.51, "guest_Hirshfeld_moment_muB": 0.0, "segregation_energy_eV": 0.36}}, {"form": "interstitial, 1.0 Å from the plane", "such_places_per_nm2": 4.52, "r²SCAN": {"nearest_site_of_the_clean_cell_A": 1.47, "guest_to_neighbours_A": {"Cu": [2.32, 2.32, 2.32, 2.62, 2.62, 2.62, 2.65, 2.65, 2.65], "Ti": [2.75, 2.75, 2.75]}, "guest_Voronoi_volume_A3": 11.9, "largest_move_of_the_host_A": 0.9, "guest_Bader_charge_e": -0.47, "guest_Hirshfeld_moment_muB": 0.0, "segregation_energy_eV": 0.4}}], "lowest_form": {"segregation_energy_eV": {"r²SCAN": -0.57, "PBEsol": -0.55, "RPBE": -0.51}, "agreement": "The methods agree on the sign. In r²SCAN, PBEsol and RPBE the interface binds the guest. They span 0.06 eV, or 11% of the largest."}, "cohesion": {"method": "The cell is parted between its two materials by 13 Å of vacuum, with a dipole correction, and relaxed. The change in the work of separation is the guest's energy on the faces less that in its lowest form at the interface (Rice and Wang's measure), so a positive one strengthens it and a negative one embrittles it. This is ideal brittle parting, with no plasticity, and it matters only as far as the guest gathers there. r²SCAN relaxed 4 of the potential's forms on the faces. The two materials stay joined at the cell's second interface.", "lab_check": "This sort missed its lab check, of the sign of a guest's effect on adhesion. With the guest in the lowest form that counted on either face, r²SCAN (in some cases r²SCAN+rVV10) had the right sign in 12 of 13 cases where it lowers a measured adhesion, and in 6 of 11 where it raises one (3 of 11 before we found values on oxides' faces unsound, and stopped counting them). With the guest kept on the wire's face those were 9 of 13 and 9 of 11. Most of the measurements are loose, and a bare face can be far more reactive than a real one.", "doubts": ["Some of these results are doubtful; see the notes after them."], "with_the_guest_on_the_face_of_the_wire": {"form": "in place of Cu, 0.2 Å beyond the outermost plane of the face of Cu", "r²SCAN": {"site_without_the_guest": {"neighbours": "9 Cu at a mean 2.52 Å"}, "guest_to_neighbours_A": {"Cu": [2.54, 2.54, 2.54, 2.54, 2.54, 2.54, 2.68, 2.68, 2.69]}, "largest_move_of_the_host_A": 0.04, "guest_Bader_charge_e": -0.1, "guest_Hirshfeld_moment_muB": 0.0, "change_in_work_function_eV": -0.03, "segregation_energy_eV": -0.83}, "PBEsol": {"guest_Hirshfeld_moment_muB": 0.0}, "RPBE": {"guest_Hirshfeld_moment_muB": 0.0}, "change_in_work_of_separation_eV_per_guest": {"r²SCAN": -0.26, "PBEsol": -0.22, "RPBE": -0.12}, "at_this_coverage": {"r²SCAN": {"J_m2": -0.06, "percent_of_the_clean_work": -1.7}}, "agreement": "The methods agree on the sign. In r²SCAN, PBEsol and RPBE it lowers the work of this parting, which isn't the easiest. They span 0.14 eV, or 54% of the largest."}, "with_the_guest_on_the_face_of_the_other_material": {"form": "added, 2.0 Å beyond the outermost plane of the face of TiN", "r²SCAN": {"guest_to_neighbours_A": {"Ti": [2.58, 2.58, 2.58], "N": [3.56, 3.56, 3.56]}, "largest_move_of_the_host_A": 0.02, "guest_Bader_charge_e": -1.08, "guest_Hirshfeld_moment_muB": 0.14, "change_in_work_function_eV": 0.22, "segregation_energy_eV": -0.84}, "PBEsol": {"guest_Hirshfeld_moment_muB": 0.01}, "RPBE": {"guest_Hirshfeld_moment_muB": 0.07}, "change_in_work_of_separation_eV_per_guest": {"r²SCAN": -0.27, "PBEsol": -0.18, "RPBE": -0.37}, "at_this_coverage": {"r²SCAN": {"J_m2": -0.07, "percent_of_the_clean_work": -1.8}}, "agreement": "The methods agree on the sign. In r²SCAN, PBEsol and RPBE it lowers the work of separation of the interface. They span 0.19 eV, or 51% of the largest."}, "notes_on_the_results": {"doubts": ["In r²SCAN, PBEsol and RPBE, on the faces, the cell without the guest is magnetic, and the guest can change its moments.", "The clean Cu parts more easily within itself, so this isn't where the joint would break, and its own atoms may also gain by staying on the other face."]}}, "structure": {"about": "The lowest form at the interface, relaxed in r²SCAN, in Å, from the guest outwards. The interface is normal to z.", "cell": [[7.585, 4.379, 0.0], [-7.585, 4.379, 0.0], [0.0, 0.0, 24.258]], "atoms": "Ge 0.00 0.00 0.00; Cu -2.40 0.01 -0.11; Cu 1.21 -2.08 -0.11; Cu 1.21 2.08 -0.11; Cu -0.04 -1.45 -2.19; Cu -1.24 0.76 -2.19; Cu 1.28 0.70 -2.19; Cu -1.35 -2.32 -0.11; Cu 2.69 -0.01 -0.11; Cu -1.33 2.34 -0.11; Ti 1.64 0.00 2.19; Ti -0.84 1.43 2.18; Ti -0.84 -1.43 2.18; Cu -2.54 -1.46 -2.20; Cu 2.54 -1.46 -2.20; Cu 0.00 2.94 -2.20; N 0.83 1.47 3.34; N 0.83 -1.47 3.34; N -1.71 0.00 3.34; Ti 1.69 2.96 2.19; Ti 1.69 -2.95 2.19; Ti -3.42 0.00 2.19; Cu -3.86 -2.06 -0.12; Cu -3.86 2.07 -0.12; Cu 1.29 -3.62 -2.18; Cu -3.78 0.69 -2.18; Cu 2.49 2.93 -2.18; Cu 3.82 0.76 -2.18; Cu 1.26 -0.73 -4.25; Cu -1.27 -0.72 -4.25; Cu 0.00 1.46 -4.25; Ti -0.01 0.00 4.57; N 3.35 0.00 3.34; N -1.70 -2.91 3.34; N -1.70 2.92 3.34; Ti 4.22 -1.43 2.17; Ti 4.22 1.43 2.17; Cu 5.05 0.00 -0.03; Cu -5.06 0.00 -0.02; Cu 0.00 -2.92 -4.24; Cu 2.53 1.46 -4.24; Cu -2.53 1.46 -4.24; Ti 2.52 1.46 4.56; Ti 2.52 -1.46 4.56; Ti -0.01 -2.92 4.56; Ti -0.01 2.92 4.56; Ti -2.54 -1.46 4.56; Ti -2.54 1.46 4.56; N -4.22 1.47 3.34; N -4.22 -1.47 3.34; Cu 5.02 -1.45 -2.18; Cu 3.79 -0.72 -4.25; Cu -2.52 -2.92 -4.25; Cu -3.80 -0.73 -4.25; N 1.67 0.00 5.83; N -0.86 -1.46 5.83; N -0.86 1.46 5.83; Cu -0.01 0.00 -6.32; Cu 6.33 0.70 -2.18; N 1.67 -2.92 5.83; N 1.67 2.92 5.83; N -3.38 0.00 5.83; Cu -5.05 1.46 -4.25; Cu 2.52 0.00 -6.31; Cu 1.26 -2.19 -6.31; Cu 1.26 2.19 -6.31; Cu -1.27 -2.19 -6.31; Cu -2.54 0.00 -6.31; Cu -1.27 2.19 -6.31; Ti 5.04 0.00 4.56; Ti -5.07 0.00 4.57; Ti 6.70 0.00 2.17; Ti 0.83 -1.46 7.10; Ti 0.83 1.47 7.10; Ti -1.70 0.00 7.10; N 4.20 -1.46 5.83; N 4.20 1.46 5.83; Cu -7.45 0.00 -0.11; N -6.77 0.00 3.34; Cu 6.31 -0.73 -4.25; Cu -6.32 -0.72 -4.25; Cu 3.79 2.19 -6.31; Cu 3.79 -2.19 -6.31; Ti 3.35 0.00 7.10; Ti -1.70 -2.91 7.10; Ti -1.70 2.92 7.10; Cu 5.05 0.00 -6.31; Cu -5.06 0.00 -6.32; N -0.01 0.00 8.29; Ti -4.23 -1.46 7.10; Ti -4.23 1.47 7.10; Cu 1.25 0.74 -8.37; Cu 0.00 -1.46 -8.37; Cu -1.28 0.73 -8.37; N 2.51 -1.46 8.34; N 2.51 1.46 8.34; N -0.01 -2.92 8.34; N -0.01 2.92 8.34; N -2.54 -1.46 8.34; N -2.54 1.46 8.34; Cu 2.52 -1.46 -8.37; Cu -0.01 2.92 -8.38; Cu -2.54 -1.46 -8.37; N 6.73 0.00 5.83; Cu 3.78 0.73 -8.37; Cu -1.28 -3.64 -8.37; Cu 1.25 -3.65 -8.37; Cu 2.52 2.92 -8.37; Cu -3.80 0.74 -8.37; Ti 1.64 0.00 9.48; Ti -0.84 -1.43 9.48; Ti -0.84 1.44 9.48; N 5.04 0.00 8.29; N -5.07 0.00 8.29; Ti -6.76 0.00 7.10; Cu 7.58 0.00 -6.31; Cu 5.05 -1.46 -8.37; Ti 1.69 -2.94 9.48; Ti 1.69 2.95 9.48; Ti -3.42 0.00 9.48; Ti 4.22 -1.43 9.48; Ti 4.22 1.44 9.48; Cu 1.26 -0.70 -10.43; Cu -0.04 1.46 -10.43; Cu -1.25 -0.75 -10.43; Cu 2.52 1.46 -10.43; Cu -0.01 -2.92 -10.43; Cu -2.54 1.46 -10.43; Cu 2.49 -2.93 -10.43; Cu 1.28 3.63 -10.43; Cu -3.80 -0.70 -10.43; Cu 3.80 -0.75 -10.43; Ti 6.70 0.00 9.48; Cu 5.02 1.45 -10.43; Cu -0.01 0.00 11.69; Cu 1.18 -2.07 11.76; Cu 1.19 2.07 11.76; Cu -2.41 0.01 11.76; Cu 2.65 0.01 11.76; Cu -1.34 -2.31 11.76; Cu -1.35 2.31 11.76; Cu 6.32 -0.70 -10.43; Cu -3.87 2.07 11.76; Cu -3.88 -2.07 11.76; Cu 5.04 0.00 11.69; Cu -5.07 0.00 11.69; Cu -7.46 0.01 11.76"}, "run_times": ["relaxations with the learned potential PET-MAD, which propose the guest's sites, 3 runs (108 to 147 atoms): 112 to 293 s each on 16 vCPUs (AMD EPYC, Intel Xeon).", "r²SCAN relaxation, 14 runs (108 to 148 atoms): 93 to 783 s each on 8 vCPUs (AMD EPYC, Intel Xeon).", "r²SCAN single point, with a search for lower electronic states, in the DFT code, 3 runs (108 to 147 atoms): 36 to 212 s each on one H200.", "r²SCAN single point, with a search for lower electronic states, in the DFT code, 7 runs (108 to 148 atoms): 731 to 2,417 s each on 16 vCPUs (AMD EPYC, Intel Xeon).", "PBEsol stresses of the perfect crystal, for its lattice, in the DFT code (1 atoms): 4 s on 16 vCPUs (AMD EPYC).", "PBEsol single point, with a search for lower electronic states, in the DFT code, 2 runs (108 to 147 atoms): 356 to 569 s each on 16 vCPUs (AMD EPYC, Intel Xeon).", "PBEsol single point, with a search for lower electronic states, in the DFT code, 3 runs (108 to 147 atoms): 22 to 71 s each on one H200.", "RPBE stresses of the perfect crystal, for its lattice, in the DFT code (1 atoms): 5 s on 16 vCPUs (AMD EPYC).", "RPBE single point, with a search for lower electronic states, in the DFT code, 2 runs (108 to 147 atoms): 373 to 697 s each on 16 vCPUs (Intel Xeon, Intel Xeon 6975P-C).", "RPBE single point, with a search for lower electronic states, in the DFT code, 3 runs (108 to 148 atoms): 30 to 92 s each on one H100.", "RPBE single point, with a search for lower electronic states, in the DFT code, 2 runs (147 atoms): 28 to 65 s each on one H200.", "r²SCAN relaxation, 2 runs (147 atoms): 43 to 54 s each on one H100.", "r²SCAN relaxation, in which at least one calculation stopped for want of memory, 4 runs: 715 to 1,922 s each on 16 vCPUs (AMD EPYC, Intel Xeon).", "r²SCAN relaxation, 4 runs (147 to 148 atoms): 480 to 1,384 s each on 32 vCPUs (AMD EPYC, Intel Xeon).", "r²SCAN single point, with a search for lower electronic states, in the DFT code, 2 runs (147 to 148 atoms): 174 to 235 s each on one H100.", "PBEsol single point, with a search for lower electronic states, in the DFT code, 2 runs (147 to 148 atoms): 76 to 78 s each on one H100."]}